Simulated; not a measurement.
{"formula": "Cs3Ba2PaS6", "space_group": "C2/m", "property": "electric field gradients and quadrupole couplings", "method": {"name": "r²SCAN+rVV10", "program": "dft", "known_error": "In our tests on 74 crystals, 83 quadrupole couplings of various elements lay typically 10% from the measured ones, and within 25% four times in five, though small ones can be far off."}, "notes": ["The gradients are for atoms at rest. Vzz is the tensor's principal value of largest size. A coupling is the size of eQVzz/h, for the isotope's tabulated quadrupole moment Q (Stone, IAEA, INDC(NDS)-0833, 2021). A site's number counts its element's sites in the structure's order. The gradients are calculated with harder PAW data than usual, which can change the gradients at elements other than Pa by about a tenth.", "Spin–orbit coupling is left out, which can move the gradients at and beside Pa. In our tests it moved some heavy elements' by next to nothing, and Bi's in Bi₂Se₃ by over half.", "The remaining notes are on the crystal's structure and ground state.", "Few compounds of Pa have been made, so a missing competing phase is likelier than usual.", "The gap in r²SCAN+rVV10 is typically 20 to 30% too narrow, by our tests.", "With spin–orbit coupling a gap in r²SCAN+rVV10 is usually too narrow, so it needn't be nearer the real one than the gap without."], "values": {"sites": {"Cs1": {"Vzz_1e21_V_per_m2": -15.4, "asymmetry": 0.11, "isotope": "133Cs", "quadrupole_coupling_size_MHz": 1.28, "highest_NQR_line_MHz": 0.274}, "Cs2": {"Vzz_1e21_V_per_m2": -11.6, "asymmetry": 0.17, "isotope": "133Cs", "quadrupole_coupling_size_MHz": 0.962, "highest_NQR_line_MHz": 0.205}, "Ba": {"Vzz_1e21_V_per_m2": 8.34, "asymmetry": 0.15, "isotope": "137Ba", "quadrupole_coupling_size_MHz": 47.6, "highest_NQR_line_MHz": 23.9}, "Pa": {"Vzz_1e21_V_per_m2": 3.99, "asymmetry": 0.32, "Vzz_axis": "at 58° to its shortest bond (to S)"}, "S1": {"Vzz_1e21_V_per_m2": 0.73, "asymmetry": 0.34, "isotope": "33S", "quadrupole_coupling_size_MHz": 1.22, "highest_NQR_line_MHz": 0.624}, "S2": {"Vzz_1e21_V_per_m2": 0.7, "asymmetry": 0.5, "isotope": "33S", "quadrupole_coupling_size_MHz": 1.17, "highest_NQR_line_MHz": 0.611}}}, "structure": {"cell": {"a": 7.703, "b": 13.277, "c": 8.327, "beta": 107.8}, "sites": [["Cs", "2a", 0, 0, 0], ["Cs", "4g", 0, 0.3246, 0], ["Ba", "4h", 0, 0.1657, 0.5], ["Pa", "2d", 0, 0.5, 0.5], ["S", "4i", 0.2793, 0, 0.6951], ["S", "8j", 0.2074, 0.356, 0.6906]], "relaxed_in": "r²SCAN+rVV10", "starting_structure": "a calculated one from the Alexandria database"}, "ground_state": {"method": "r²SCAN+rVV10", "program": "dft", "energy_above_hull_meV_per_atom": 0, "magnetic_order": "none"}, "run_times": {"this_property": ["r²SCAN+rVV10 single point with electric field gradients (12 atoms, 100 k-points, 800 eV cutoff): 35 s on 16 vCPUs (AMD EPYC)."]}}